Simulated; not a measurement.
{"step": "SiI3OCH(CH3)2* → SiI2OCH(CH3)2* + I*", "face": "C54-TiSi₂(131)", "about": "Part of a network of reactions for the thermal atomic layer deposition of TiSi2 on itself. The slab was cut from the crystal at rev-vdW-DF2's lattice (a = 4.805, b = 8.267, c = 8.541 Å), and is 7.5 Å thick, with its lowest 50% of atoms held and Si and Ti outermost. In rev-vdW-DF2 its surface energy is 10% above that of the lowest face that was tried, (111), at chemical potentials midway between those of the film's equilibria with its two neighbouring solids. In rev-vdW-DF2's tests of this slab with Cl, CO and an adatom, a finer k-mesh than the energies' moved an energy of adsorption by up to 0.01 eV (0.8%), a wider cell (where the site was the same) by 0.008 eV (0.5%), and more held layers by 0.01 eV (0.7%), where the percentages are of those energies' mean size. By rev-vdW-DF2's static energies this ending would take up more Si even at the film's Si-poor limit, so a lone fragment here binds to a face that would probably be partly covered. The film is taken to be this form of the crystal, though it may grow in another, or be amorphous.", "method": "Plane-wave PAW DFT in our DFT code. rev-vdW-DF2 made the structures and vibrations, from starts that learned potentials proposed, and r²SCAN+rVV10, optB88-vdW and RPBE are single points on those structures. optB88-vdW is close kin to rev-vdW-DF2, so their agreement shows little, and RPBE has no dispersion, so it binds large fragments too weakly. A star marks what is adsorbed. Each fragment is alone in its cell on a clean face, where a film that grows is crowded and rough. Energies are electronic, with no zero-point energy unless they say so. The slab is Ti24Si48, with its lowest 36 atoms held, in a cell of 1.11 nm² by 27.5 Å, with a dipole correction. Its k-mesh is 2×2 shifted for structures and 3×3 shifted for energies, which are extrapolated from a Gaussian smearing of 0.2 eV. Each energy had a search for lower electronic states. rev-vdW-DF2's also tested for a magnet, and the other methods have spin only where it found one. Wavenumbers are with the slab held still, so by the reduced mass the stretch of a bond to one of its atoms is too low, by up to about half where that atom is much the lighter. Reactants and products are each at their lowest found, and apart, from runs that aren't among those timed here. For a metal complex that any cycle doses, a whole silane, H2, O2, O3 and N2O, that is only among the forms in which it lands from the gas. Free molecules and solids were relaxed in rev-vdW-DF2 too, in cells and meshes of their own, and each method has one cutoff for them and the slab. Atoms count as bonded within 1.22 times the sum of their covalent radii plus 0.1 Å, and hollows of different stacking aren't told apart.", "search": "The learned potential PET-MAD began 18 scans and 40 guesses with the bonds half made, and refined the lowest, which it also tried at 24 other places. Another learned potential climbed from 32 copies of the lowest tops. DFT tried 3 of the lowest paths, and a lower one may exist. Moves between sites and conformers are taken to be faster than the step. One calculator jumped between all these structures, which is the likely cause of any warning on its trajectory's energy.", "known_errors": ["Against 15 barriers of small molecules on Ru, Rh, Ir and NiAl, derived from measurements (three are those of functionals that match molecular beams, one of them RPBE), the mean absolute error was 0.41 eV (46% of the mean size) in rev-vdW-DF2, 0.50 (55%) in r²SCAN+rVV10, 0.35 (39%) in optB88-vdW and 0.16 (18%) in RPBE. On average rev-vdW-DF2 put the 7 from the gas 0.56 eV (77%) too low, the 5 splittings on the surface 0.29 eV (31%) too low and the 3 recombinations 0.28 eV (22%) too high. In rev-vdW-DF2, 29 differences between them of over 0.2 eV (0.87 on average) were 58% off, and 86% had the right sign. So rev-vdW-DF2 missed our pass mark (0.2 eV and 25%, with differences under 50% off and 85% right in sign). RPBE met it. Trends between faces are barely tested. No measured case had a halogen, a precursor or a large ligand, or was on Mo or a silicide.", "A random 162 steps were searched again on PET-MAD alone, about three times as hard and from another seed. In rev-vdW-DF2 its top was over 0.1 eV lower (about 14% of a typical barrier) in 24, and that much higher in 11. Only 10 of the lower ones were converged saddles that lead to the products, and those were at most 0.5 eV lower.", "As a test of the program alone, VASP made r²SCAN+rVV10 single points on the same structures for 1099 steps of smaller fragments without spin. Its barriers differed from our DFT code's by a mean 0.004 eV (0.6% of their mean size), and by at most 0.03."], "outcome": "The top is a saddle that was converged on DFT's forces, with a negative curvature along its mode. DFT relaxations from its two sides gave the structures before and after it. Those could stop at 0.05 eV/Å, so either may be a shelf and no true minimum.", "top_above_the_reactants_eV": {"rev-vdW-DF2": 0.02, "r²SCAN+rVV10": -0.01, "optB88-vdW": -0.01, "RPBE": 0.01, "range": "0.03 eV, of values near zero (0.03 eV without RPBE)"}, "top_above_the_free_molecule_eV": {"rev-vdW-DF2": -2.92, "r²SCAN+rVV10": -2.81, "optB88-vdW": -2.99, "RPBE": -0.88, "range": "2.11 eV, 88% of their mean size (0.18 eV without RPBE)", "signs": "agree"}, "reaction_energy_eV": {"rev-vdW-DF2": -1.21, "r²SCAN+rVV10": -1.32, "optB88-vdW": -1.28, "RPBE": -1.38, "range": "0.17 eV, 13% of their mean size (0.11 eV without RPBE)", "signs": "agree"}, "rates": {"about": "By transition-state theory, at kT/h over the highest in free energy of the top and the two sides, with no tunnelling, diffusion or count of equivalent paths. Where two fragments meet, a constant is per site, and is to be multiplied by both coverages. The adsorbate's atoms vibrate harmonically on a rigid slab, with imaginary modes and those under 50 cm⁻¹ raised to that, which understates the entropy of what is loosely bound.", "°C": [200, 300, 400], "forward": {"rev-vdW-DF2_zero_point_change_to_the_top_eV": 0.0, "rev-vdW-DF2_prefactor_over_the_top_at_300_°C_per_s": "1.3e+12", "log10_rate_constant_per_s": {"rev-vdW-DF2": [12.0, 12.0, 12.0], "r²SCAN+rVV10": [12.2, 12.2, 12.2], "optB88-vdW": [12.2, 12.2, 12.2], "RPBE": [12.1, 12.1, 12.1], "range": [0.2, 0.2, 0.2], "range_without_RPBE": [0.2, 0.2, 0.2]}}, "backward": {"rev-vdW-DF2_zero_point_change_to_the_top_eV": -0.01, "rev-vdW-DF2_prefactor_over_the_top_at_300_°C_per_s": "1.7e+12", "log10_rate_constant_per_s": {"rev-vdW-DF2": [-0.7, 1.5, 3.1], "r²SCAN+rVV10": [-1.7, 0.7, 2.4], "optB88-vdW": [-1.2, 1.1, 2.8], "RPBE": [-2.4, 0.1, 2.0], "range": [1.7, 1.4, 1.1], "range_without_RPBE": [1.0, 0.8, 0.7]}}, "from_the_gas": {"about": "Of an ideal gas that is trapped at every collision, and then either leaves or takes this step, on 15 sites a nm².", "collisions_per_site_and_s_at_10_Pa": [3700.0, 3400.0, 3100.0], "log10_chance_per_collision": {"rev-vdW-DF2": [0.0, 0.0, 0.0], "r²SCAN+rVV10": [0.0, 0.0, 0.0], "optB88-vdW": [0.0, 0.0, 0.0], "RPBE": [0.0, 0.0, -0.3], "range": [0.0, 0.0, 0.3], "range_without_RPBE": [0.0, 0.0, 0.0]}}}, "in_rev-vdW-DF2": {"apart": {"SiI3OCH(CH3)2*": "O to 1 Ti; Si to 2 Ti; I to 1 Si and 1 Ti; I to 1 Ti", "SiI2OCH(CH3)2*": "O to 1 Ti; Si to 2 Ti; I to 1 Ti", "I*": "I to 1 Ti"}, "along_the_path": {"before": {"eV_against_the_top_on_the_structures_mesh": -0.02, "parting_Si12–I13_Å": 3.02, "bonded": "O to 1 Ti; Si to 2 Ti; I to 1 Si and 1 Ti; I to 1 Ti"}, "top": {"eV_against_the_top_on_the_structures_mesh": 0.0, "parting_Si12–I13_Å": 3.16, "bonded": "O to 1 Ti; Si to 2 Ti; I to 1 Si; I to 1 Ti"}, "after": {"eV_against_the_top_on_the_structures_mesh": -0.88, "parting_Si12–I13_Å": 4.42, "bonded": "O to 1 Ti; Si to 2 Ti; I to 2 Si and 1 Ti; I to 1 Ti"}}, "at_the_top": {"bonds_to_the_slab_Å": {"O11–Ti(s)": [2.07], "Si12–Ti(s)": [2.78, 2.98], "I13–Si(s)": [2.77], "I14–Ti(s)": [2.73]}, "own_bonds_Å": {"C1–C5": 1.51, "C5–C7": 1.51, "C5–O11": 1.5, "O11–Si12": 1.74, "Si12–I14": 2.88, "Si12–I15": 2.6}, "bader_charge_e": -0.98, "bader_charges_e": {"C1": 0.02, "C5": 0.38, "C7": 0.02, "O11": -1.33, "Si12": 1.03, "I13": -0.35, "I14": -0.43, "I15": -0.42}, "work_function_eV": {"clean": 4.38, "with_it": 4.49}, "d_band_centre_of_the_bonded_atoms_when_clean_eV": 1.04, "largest_move_of_a_slab_atom_Å": 0.26, "wavenumbers_cm-1": "25i 26 39 41 57 65 72 80 89 96 100 111 125 142 186 229 242 284 301 384 408 496 540 765 870 909 917 1073 1137 1161 1315 1342 1354 1369 1424 1429 1438 1450 2899 2947 2950 3012 3016 3028 3031", "structure_Å": "C1 0.00 0.00 3.87; H2 -0.90 -0.08 3.25; H3 0.05 -0.86 4.55; H4 -0.08 0.92 4.47; C5 1.24 0.10 3.01; H6 1.14 0.96 2.32; C7 2.54 0.21 3.77; H8 3.40 0.26 3.08; H9 2.69 -0.64 4.45; H10 2.53 1.13 4.36; O11 1.32 -1.06 2.06; Si12 1.31 -2.81 2.06; I13 4.47 -2.87 2.22; I14 -1.51 -3.19 2.52; I15 1.64 -3.62 4.51; Ti(s) 1.42 -0.63 0.03; Ti(s) 2.36 -3.58 -0.39; Si(s) 3.93 -1.63 -0.20; Ti(s) -2.19 -3.87 -0.03"}}, "doubts": ["Some of these results are doubtful; see the notes after them."], "notes_on_the_results": {"doubts": ["On PET-MAD the molecule broke as it landed in 53 of 112 tries, so it probably also has a faster way to split than this one."]}, "run_times": ["a search for a fragment's poses with the learned potential PET-MAD (87 atoms): 2,057 s on 16 vCPUs (Intel Xeon).", "a search for a step's saddles with the learned potential PET-MAD (87 atoms): 1,291 s on 16 vCPUs (Intel Xeon).", "rev-vdW-DF2 search for a saddle and its ends in our DFT code, with the learned potential PET-MAD choosing the steps (87 atoms): 1,290 s on 16 vCPUs (AMD EPYC).", "rev-vdW-DF2 relaxation of a slab in our DFT code (72 atoms): 31 s on 16 vCPUs (AMD EPYC).", "rev-vdW-DF2 single point on a slab in our DFT code, with a search for lower electronic states, 3 runs (72 to 87 atoms): 82 to 1,055 s each on 16 vCPUs (Intel Xeon).", "r²SCAN+rVV10 single point on a slab in our DFT code, with a search for lower electronic states, 2 runs (72 to 87 atoms): 293 to 316 s each on 16 vCPUs (Intel Xeon).", "optB88-vdW single point on a slab in our DFT code, with a search for lower electronic states, 2 runs (72 to 87 atoms): 39 to 70 s each on 16 vCPUs (AMD EPYC).", "RPBE single point on a slab in our DFT code, with a search for lower electronic states, 2 runs (72 to 87 atoms): 40 to 52 s each on 16 vCPUs (AMD EPYC).", "searches for saddles and their ends with a learned potential, and not DFT (87 atoms): 43 s on one shared H100.", "rev-vdW-DF2 force constants of an adsorbate by finite differences in our DFT code, 3 runs (87 atoms): 286 to 1,463 s each on 16 vCPUs (AMD EPYC, Intel Xeon)."]}